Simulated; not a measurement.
{"formula": "CsKHgF6", "space_group": "P3m1", "property": "orbital make-up of the electronic states", "method": {"name": "r²SCAN, with Löwdin's projections of the states", "program": "our DFT code", "known_error": "In our tests on 61 crystals, our DFT code and VASP agreed within 0.05 eV on a centre and 1 point on a share nine times in ten, but another choice of orbitals often changes a share by 10 to 60% of itself, and typically moves a centre by 0.1 eV, or by 0.3 for an early metal's d and 0.7 for a metal's p."}, "notes": ["Our DFT code projects the states on free atoms' orbitals, made orthogonal by Löwdin's method, and our own script averages over energy, so counts and shares are approximate.", "A shell's centre is the mean energy of the middle 80% of its filled states, over all its element's atoms, and its marks are the means around their 10% and 90% points. Its count includes its share of the bonds, so a formally empty shell has one too.", "What a shell has below the lowest energy that is counted, as in the 2s bands of N, O and F, is left out, so its count can be short.", "The shares of the highest filled and the lowest empty state are means over any states that are degenerate with them. Those within 0.3 eV can differ, since a flatter band nearby can outweigh that state.", "The rest of the states lies in shells that aren't named, such as most elements' outer s, or in no orbital, as between the atoms. Most metals' empty p shells aren't projected on, so their neighbours' counts and shares take in part of that weight.", "The empty d shell of Cs isn't projected on, so the other atoms' shares take in part of that weight.", "These states are calculated without spin–orbit coupling, which would split Cs 5p and Hg 5d.", "The remaining notes are on the crystal's structure and ground state.", "The gap of a halide in r²SCAN is typically 25 to 35% too narrow, by our tests.", "r²SCAN can choose the wrong magnetic order, or give one to a crystal that really has none."], "structure": {"cell": {"a": 6.184, "c": 4.84}, "sites": [["Cs", "1a", 0, 0, 0], ["K", "1b", "1/3", "2/3", 0.4458], ["Hg", "1c", "2/3", "1/3", 0.7151], ["F", "3d", 0.4982, 0.5018, 0.9318], ["F", "3d", 0.8288, 0.1712, 0.4798]], "relaxed_in": "r²SCAN", "starting_structure": "a calculated one from the Alexandria database"}, "values": {"filled_shells": {"Cs 5p": {"electrons_per_atom": 5.9, "centre_eV": -4.24, "lower_mark_eV": -4.8, "upper_mark_eV": -2.4}, "K 3p": {"electrons_per_atom": 6.0, "centre_eV": -10.28, "lower_mark_eV": -10.3, "upper_mark_eV": -10.2}, "Hg 5d": {"electrons_per_atom": 9.3, "centre_eV": -5.52, "lower_mark_eV": -6.6, "upper_mark_eV": -1.8}, "F 2p": {"electrons_per_atom": 5.6, "centre_eV": -1.69, "lower_mark_eV": -4.3, "upper_mark_eV": -0.8}}, "shares_within_0.3_eV_of_the_valence_band_top_percent": {"F 2p": 70, "Hg 5d": 27, "the rest": 2}, "shares_within_0.3_eV_of_the_conduction_band_bottom_percent": {"F 2p": 70, "Hg 5d": 28, "the rest": 2}, "shares_of_the_highest_filled_state_percent": {"F 2p": 71, "Hg 5d": 27, "the rest": 2}, "shares_of_the_lowest_empty_state_percent": {"F 2p": 69, "Hg 5d": 28, "the rest": 3}}, "ground_state": {"method": "r²SCAN", "program": "our DFT code", "energy_above_hull_meV_per_atom": 14, "magnetic_order": "antiferromagnetic"}, "notes_on_the_results": {"notes": ["Energies are from the valence-band top, and states are counted down to −12 eV, or −17 for Cs 5p, K 3p and Hg 5d. A shell may have gaps between its marks, so its centre is a mean and needn't be a level. Weight in a distant band can pull a mark far out, and the centre too.", "The highest energy at which Cs 5p holds most of the states is −4.08 eV, and the next band begins 0.15 eV above that. The highest energy at which K 3p holds most of the states is −10.23 eV, and the next band begins 3.35 eV above that.", "The remaining notes are on the crystal's structure and ground state.", "The crystal's relaxation began in space group P3 with 9 atoms in the primitive cell, and ended within 0.03 Å of the higher symmetry of space group P3m1."]}, "run_times": {"this_property": ["Our DFT code, r²SCAN single point with density of states (18 atoms, 5×5×5 k-mesh, 11×11×11 k-mesh for the density of states, spin-polarised): 2.9 min on 16 vCPUs (Intel Xeon)."]}}